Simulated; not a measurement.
{"formula": "BaHg2O2Cl2", "space_group": "P4/mbm", "property": "orbital make-up of the electronic states", "method": {"name": "r²SCAN, with Löwdin's projections of the states", "program": "our DFT code", "known_error": "In our tests on 61 crystals, our DFT code and VASP agreed within 0.05 eV on a centre and 1 point on a share nine times in ten, but another choice of orbitals often changes a share by 10 to 60% of itself, and typically moves a centre by 0.1 eV, or by 0.3 for an early metal's d and 0.7 for a metal's p."}, "notes": ["Our DFT code projects the states on free atoms' orbitals, made orthogonal by Löwdin's method, and our own script averages over energy, so counts and shares are approximate.", "A shell's centre is the mean energy of the middle 80% of its filled states, over all its element's atoms, and its marks are the means around their 10% and 90% points. Its count includes its share of the bonds, so a formally empty shell has one too.", "What a shell has below the lowest energy that is counted, as in the 2s bands of N, O and F, is left out, so its count can be short.", "Energies are from the valence-band top, and states are counted down to −12 eV, or −17 for Ba 5p and Hg 5d. A shell may have gaps between its marks, so its centre is a mean and needn't be a level. Weight in a distant band can pull a mark far out, and the centre too.", "The shares of the highest filled and the lowest empty state are means over any states that are degenerate with them. Those within 0.3 eV can differ, since a flatter band nearby can outweigh that state.", "The empty d shell of Ba is projected on for the shares, and not for the counts.", "The d shell of Ba is wide enough to take in part of the neighbours' states, so its weight in the filled states can be too high.", "These states are calculated without spin–orbit coupling, which would split Ba 5p and Hg 5d.", "The remaining notes are on the crystal's structure and ground state.", "The gap in r²SCAN is typically 20 to 30% too narrow, by our tests."], "caution": "Some of these results are doubtful; see the notes after them.", "values": {"filled_shells": {"Ba 5p": {"electrons_per_atom": 5.9, "centre_eV": -10.72, "lower_mark_eV": -10.9, "upper_mark_eV": -10.3}, "Hg 5d": {"electrons_per_atom": 9.8, "centre_eV": -5.36, "lower_mark_eV": -6.3, "upper_mark_eV": -3.5}, "O 2p": {"electrons_per_atom": 5.2, "centre_eV": -2.11, "lower_mark_eV": -6.1, "upper_mark_eV": -0.5}, "Cl 3p": {"electrons_per_atom": 5.8, "centre_eV": -1.63, "lower_mark_eV": -3.4, "upper_mark_eV": -0.5}}, "shares_within_0.3_eV_of_the_valence_band_top_percent": {"Cl 3p": 49, "O 2p": 29, "Hg 5d": 15, "the rest": 7}, "shares_within_0.3_eV_of_the_conduction_band_bottom_percent": {"O 2p": 22, "Hg 5d": 9, "Ba 5d": 2, "Cl 3p": 2, "the rest": 64}, "shares_of_the_highest_filled_state_percent": {"Cl 3p": 47, "O 2p": 29, "Hg 5d": 17, "the rest": 7}, "shares_of_the_lowest_empty_state_percent": {"O 2p": 20, "Hg 5d": 10, "Ba 5d": 2, "the rest": 67}}, "structure": {"cell": {"a": 11.906, "c": 4.343}, "sites": [["Ba", "4g", 0.1361, 0.6361, 0], ["Hg", "8j", 0.078, 0.1727, 0.5], ["O", "8j", 0.086, 0.7714, 0.5], ["Cl", "2a", 0, 0, 0], ["Cl", "2c", 0, 0.5, 0.5], ["Cl", "4g", 0.329, 0.829, 0]], "relaxed_in": "r²SCAN", "starting_structure": "a calculated one from the Materials Project"}, "ground_state": {"method": "r²SCAN", "program": "our DFT code", "energy_above_hull_meV_per_atom": 0, "magnetic_order": "none"}, "notes_on_the_results": {"notes": ["The highest energy at which Ba 5p holds most of the states is −10.40 eV, and the next band begins 3.35 eV above that.", "The rest of the states lies in shells that aren't named, such as most elements' outer s, or in no orbital, as between the atoms. At the conduction-band bottom it is so large that the named shells are a poor description. Most metals' empty p shells aren't projected on, so their neighbours' counts and shares take in part of that weight."]}, "run_times": {"this_property": ["Our DFT code, r²SCAN single point with density of states, 2 runs (28 atoms, 54 k-points, 325-point k-mesh for the density of states): 41 to 49 s each on 16 vCPUs (AMD EPYC).", "Of these, the runs added for the analysis of the shells (methods run: r²SCAN) used 11 vCPU-minutes.", "Of these, the runs added for the analysis of the band edges (methods run: r²SCAN) used 13 vCPU-minutes.", "A calculation may also rest on runs that weren't added for it."]}}